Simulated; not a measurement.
{"formula": "Mg2NbPd3Sb3", "space_group": "Cc", "property": "electric field gradients and quadrupole couplings", "method": {"name": "r²SCAN", "program": "dft", "known_error": "In our tests on 74 crystals, 83 quadrupole couplings of various elements lay typically 10% from the measured ones, and within 25% four times in five, though small ones can be far off."}, "notes": ["The gradients are for atoms at rest. Vzz is the tensor's principal value of largest size. A coupling is the size of eQVzz/h, for the isotope's tabulated quadrupole moment Q (Stone, IAEA, INDC(NDS)-0833, 2021). A site's number counts its element's sites in the structure's order.", "Spin–orbit coupling is left out, which can move the gradients at and beside Sb. In our tests it moved some heavy elements' by next to nothing, and Bi's in Bi₂Se₃ by over half."], "caution": "Some of these results are doubtful; see the notes after them.", "values": {"sites": {"Mg1": {"Vzz_1e21_V_per_m2": 0.3, "asymmetry": 0.06, "isotope": "25Mg", "quadrupole_coupling_size_MHz": 1.43, "highest_NQR_line_MHz": 0.43}, "Mg2": {"Vzz_1e21_V_per_m2": 0.27, "asymmetry": 0.21, "isotope": "25Mg", "quadrupole_coupling_size_MHz": 1.29, "highest_NQR_line_MHz": 0.385}, "Nb": {"Vzz_1e21_V_per_m2": -1.55, "asymmetry": 0.33, "isotope": "93Nb", "quadrupole_coupling_size_MHz": 12.0, "highest_NQR_line_MHz": 1.98}, "Pd1": {"Vzz_1e21_V_per_m2": null}, "Pd2": {"Vzz_1e21_V_per_m2": null}, "Pd3": {"Vzz_1e21_V_per_m2": null}, "Sb1": {"Vzz_1e21_V_per_m2": 5.97, "asymmetry": 0.72, "Vzz_axis": "at 20° to its shortest bond (to Pd)", "isotope": "121Sb", "quadrupole_coupling_size_MHz": 78.4, "highest_NQR_line_MHz": 21.7}, "Sb2": {"Vzz_1e21_V_per_m2": -4.3, "asymmetry": 0.56, "Vzz_axis": "at 43° to its shortest bond (to Pd)", "isotope": "121Sb", "quadrupole_coupling_size_MHz": 56.5, "highest_NQR_line_MHz": 16.1}, "Sb3": {"Vzz_1e21_V_per_m2": 6.91, "asymmetry": 0.49, "Vzz_axis": "at 18° to its shortest bond (to Pd)", "isotope": "121Sb", "quadrupole_coupling_size_MHz": 90.7, "highest_NQR_line_MHz": 26.1}}}, "structure": {"cell": {"a": 7.694, "b": 13.292, "c": 7.675, "beta": 109.5}, "sites": [["Mg", "4a", 0, 0.0835, 0], ["Mg", "4a", 0.0039, 0.2502, 0.5001], ["Nb", "4a", 0.0044, 0.4162, 0.0012], ["Pd", "4a", 0.3677, 0.4163, 0.1228], ["Pd", "4a", 0.3814, 0.2444, 0.6231], ["Pd", "4a", 0.3853, 0.0772, 0.1325], ["Sb", "4a", 0.2467, 0.0834, 0.7534], ["Sb", "4a", 0.2541, 0.2472, 0.2493], ["Sb", "4a", 0.2554, 0.4137, 0.7478]], "relaxed_in": "r²SCAN", "starting_structure": "a calculated one from the Open Quantum Materials Database"}, "ground_state": {"method": "r²SCAN", "program": "dft", "energy_above_hull_meV_per_atom": 0, "magnetic_order": "none"}, "notes_on_the_results": {"notes": ["In 10²¹ V/m², Vzz comes out as +3.17 (asymmetry 0.12) at Pd1, +3.13 (asymmetry 0.21) at Pd2 and +3.71 (asymmetry 0.52) at Pd3. That isn't given as a value, since it's what is left of large parts that cancel, on which our codes have disagreed.", "By Löwdin's projections, Sb1's p orbital along the axis of Vzz holds 1.30 electrons, and the two across it 1.34 each on average; Sb2's p orbital along the axis of Vzz holds 1.30 electrons, and the two across it 1.35 each on average; Sb3's p orbital along the axis of Vzz holds 1.30 electrons, and the two across it 1.35 each on average. These counts move charge from anions to cations, so they compare only between sites with like neighbours, and to about 0.03 electron. In our tests an imbalance of under 0.2 electron followed the gradient poorly.", "The remaining notes are on the crystal's structure and ground state.", "Without spin–orbit coupling, a narrow gap in r²SCAN of a compound of Sb, Te, Hg or Tl can be too wide as well as too narrow."]}, "run_times": {"this_property": ["r²SCAN single point with electric field gradients (18 atoms, 5×5×5 k-mesh): 19 s on 16 vCPUs (AMD EPYC).", "r²SCAN single point (18 atoms, 5×5×5 k-mesh): 22 s on 16 vCPUs (AMD EPYC).", "Together these used 11 vCPU-minutes."]}}